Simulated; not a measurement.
{"formula": "Mg2V2O7", "space_group": "P-1", "property": "point defect", "of": {"defect": "Mo on V's site", "site": ["V", "2i", 0.4621, 0.1524, 0.3598]}, "method": {"name": "r²SCAN supercell at one k-point, searched from several starting structures in PBEsol, relaxed in VASP, given its energies by single points in our DFT code, corrected for its size, and set against HSE06's band edges, with VASP's changes of energy in a larger supercell of 176 atoms", "program": "VASP 6.6.1 for the supercells' structures, with our DFT code for their energies, our DFT code for the band edges and the permittivity, and pydefect 0.10.1 for the correction", "known_error": "Twenty donors' levels were 0.15 eV from measured ones on average, but the seven deeper than 0.1 eV were 0.4 off and the worst 1.4; formation energies were 0.5 eV off for Schottky and Frenkel pairs, nearly all in halides, and a like calculation of neutral oxygen vacancies was 0.8 eV off; those tests had no larger supercell. All those tests but the oxygen vacancies' had VASP's energies for the supercells, and not our DFT code's. The cells weren't relaxed again in our DFT code, which would usually change the energies only slightly. A capture's relaxation and emission peak are more sensitive to that."}, "notes": ["Only the nearest neighbours are listed, so longer bonds may be left out. An element's sites are numbered in the order in which the structure lists them. In such a compound of V, HSE06's gap may be too wide as well as too narrow, and the levels' depths err with it. The edges' error also passes into the formation energies of charged states, and of those with a shallow or localised carrier.", "The remaining notes are on the crystal's structure and ground state.", "A real form can lie above another if it is made at high pressure or temperature. DFT can also misrank two forms, as r²SCAN puts rutile above anatase, and hcp Co above bcc.", "In our tests on thirteen oxides of pentavalent V, the gap in r²SCAN was from 13% narrower than the measured one to 30% wider, and more often wider."], "caution": "Some of these results are doubtful; see the notes after them.", "structure": {"cell": {"a": 4.93, "b": 5.407, "c": 10.593, "alpha": 101.01, "beta": 102.38, "gamma": 98.56}, "sites": [["Mg", "2i", 0.012, 0.2896, 0.084], ["Mg", "2i", 0.0738, 0.2869, 0.5832], ["V", "2i", 0.3575, 0.2905, 0.8634], ["V", "2i", 0.4621, 0.1524, 0.3598], ["O", "2i", 0.1325, 0.4599, 0.7863], ["O", "2i", 0.1925, 0.0784, 0.933], ["O", "2i", 0.2095, 0.0543, 0.4379], ["O", "2i", 0.2642, 0.6147, 0.5402], ["O", "2i", 0.2929, 0.5813, 0.0449], ["O", "2i", 0.317, 0.2636, 0.2345], ["O", "2i", 0.3981, 0.1193, 0.7096]], "relaxed_in": "r²SCAN", "starting_structure": "a measured one from the Crystallography Open Database"}, "values": {"host_band_gap_eV": 4.32, "stable_charges": [1, 0], "further_charges_may_be_stable": true, "transition_levels": [{"charges": "+1/0", "above_valence_band_eV": 3.27, "below_conduction_band_eV": 1.05}], "formation_energy_with_fermi_level_at_valence_band_top_eV": {"+1": -2.71, "0": 0.56}, "formation_energy_with_fermi_level_in_mid_gap_eV": -0.55, "growth_for_these_energies": {"favours_the_defect": "most", "chemical_potentials_from_elements_at_0_K_eV": {"Mo": -2.69, "V": -3.98}, "in_equilibrium_with": ["solid Mg₃V₂O₈ from the Materials Project", "solid V₉O₁₇", "solid MgMoO₄ from the Materials Project"]}, "unpaired_electrons": {"+1": 0, "0": 1}, "capture_of_a_carrier": {"charge_before": 0, "captures": "hole", "zero_phonon_line_eV": 3.27, "relaxation_energy_eV": null, "mean_phonon_energy_meV": null, "huang_rhys_factor": null, "classical_barrier_to_nonradiative_capture_eV": null, "emission_peak_if_radiative_eV": null, "emission_width_at_300_K_eV": null}}, "ground_state": {"method": "r²SCAN", "program": "our DFT code", "energy_above_hull_meV_per_atom": 9, "magnetic_order": "none"}, "notes_on_the_results": {"notes": ["Charges from +1 to −1 were calculated, in a supercell of 88 atoms whose images lie 10.5 Å apart. There, at one mean-value k-point, away from Γ, VASP relaxed 31 defect structures with PBEsol, and then, with r²SCAN, the best at each charge that the defect held. A relaxation stops, often at its first step in the second functional, once it is predicted to gain under 4 meV more in the first or 8 meV in the second, and that gain is counted. One that runs out of steps may have up to 50 meV left. The size correction (after Kumagai and Oba) uses a static permittivity of 7.6 to 18.7 by axis. Each of two sites of V had its own search through the charges. The numbers here are for the site V2, on which the defect costs least in r²SCAN, to within 0.05 eV, at a charge of 0.", "Aligned by the mean electrostatic potential, HSE06's valence-band top lies 0.70 eV below r²SCAN's, and its conduction-band bottom 0.55 eV above r²SCAN's, whose gap is 3.07 eV with the supercell's settings. Unless it is said below, a deep level stays put while those edges move, so its depth changes by that edge's shift.", "The formation energies and levels are from single points in our DFT code with r²SCAN, at the same k-point, on the structures that VASP relaxed: the perfect cell's and the defect's at charges of +1 and 0. The elements' energies are our DFT code's too, as the chemical potentials are. The structures, the spins, the orbitals that decide which states count, the changes in the larger supercell and the relaxation that follows a capture are VASP's. So are r²SCAN's own gap and band edges above, and the energy by which the perfect crystal traps a carrier, which therefore compares only roughly with the energies here. Any other structure's energy is VASP's, plus the two codes' difference at the nearest of those charges.", "With r²SCAN, VASP also relaxed the states that are stable or nearly so in a larger supercell, of 176 atoms whose images lie 13.2 Å apart, and corrected them likewise. That changed their energies by 0.00 eV at +1 and −0.03 eV at 0. The results include those changes, while the structures, the relaxation that follows a capture and any other state's energy are the first cell's. Counting from the valence-band top, the first cell alone gave (+1/0) at 3.30 eV.", "At a charge of +1, it has 4 O at 1.70 to 1.82 Å, where V had 4 O at 1.63 to 1.81 Å. At a charge of 0, with one unpaired electron and 58% of the atoms' spin on one V, it has 4 O at 1.72 to 1.79 Å, where V had 4 O at 1.63 to 1.81 Å.", "At a charge of 0 the defect can capture a hole from the valence-band top, which frees 3.27 eV. The energy that the atoms then give to phonons is too sensitive to the small forces that were left on the initial structure, so it isn't given, and nor is what follows from it. Any error in HSE06's gap passes into these energies. Transitions within Mo's own d or f shells weren't calculated. The hole is taken from its band's edge, though by this method it first traps itself in this crystal, by 0.74 eV, which would lower the zero-phonon line by as much.", "Where Mo has a partly filled d or f shell, its levels are less sure, since r²SCAN misplaces such a shell. At a charge of −1 the extra electrons spread widely from each of the search's usual starting structures that settled in PBEsol, whose conduction band lies too low. A DX centre isn't ruled out.", "The levels on the other site are only for information, and are from r²SCAN's energies in the first supercell, counted from HSE06's valence-band top. On V1 it costs 0.22 eV more in mid-gap, and has (+1/0) at 3.41 eV; (0/−1) at 3.82 eV.", "O₂ is taken as no richer than at 1000 K and 1 bar, and all else is at 0 K. With the Fermi level less than 2.71 eV above the valence-band top its energy is below zero, so it would form until it had pushed the Fermi level back.", "The remaining notes are on the crystal's structure and ground state.", "The crystal lies 9 meV per atom above another structure of this formula, a measured one (COD 9009746) in space group P2_1/c."]}, "run_times": {"this_property": ["Our DFT code, r²SCAN single point, 4 runs: from 23 s (22 atoms, 40 k-points) to 85 s (88 atoms, 1 k-point, spin-polarised) on 4 vCPUs (Intel Xeon), summing to 3.9 min.", "Our DFT code, HSE06 single point with band energies (22 atoms, 24 k-points, bands at 5 k-points): 97 s on 16 vCPUs (AMD EPYC).", "Our DFT code, r²SCAN single point with band energies (22 atoms, 84 k-points, bands at 4 k-points): 7 s on 16 vCPUs (AMD EPYC).", "Our DFT code, r²SCAN DFPT Γ-point phonons, permittivity and Born charges with their ground state (22 atoms, 40 k-points, further k-points of its own for the field's response): 5 s on one H100 GPU.", "pydefect, finite-size charge corrections, 32 runs: 2 to 3 s each on 4 vCPUs (AMD EPYC), summing to 74 s.", "Its runs, timed or not, include those on the perfect crystal, and any on an element, but not those behind its hull of competing phases."]}}